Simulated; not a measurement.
{"formula": "LaPd2SnSb", "space_group": "P4/nmm", "property": "optical response and colour of a metal", "method": {"name": "r²SCAN", "program": "dft", "known_error": "In our tests on 21 metals, its reflectance near 633 nm missed the measured one by 4 percentage points in the median, but by 19 to 28 in copper, TiN and AuAl₂, and in an earlier test by 38 in VN."}, "notes": ["The spectrum is that of independent particles, without local fields or spin–orbit coupling. The free electrons' damping isn't calculated, but taken as 0.1 eV. The transitions between bands are smeared by 0.1 eV, and their lifetimes, which would smooth peaks and dips, are left out.", "A reflectance is a flat surface's at normal incidence, and the colour is that of its mirror reflection in daylight. They and ε are means over polarisations. The film is free-standing and has that mean ε, and the sunlight is AM1.5G. The sphere is far smaller than the wavelength, and a value for a range is a mean over photon energy. The dip is the lowest clear local minimum from 390 to 750 nm, and its place is only rough.", "r²SCAN misplaces the f levels of La, so the transitions from or to them are unreliable.", "The lowest plasmon is taken as the first energy at which ε₁ rises through zero with an ε₂ under 2, or under 5 if that zero is sharp. The strongest peak of energy loss can lie far higher. Over 8 eV ε₁ often grazes zero, so the plasmon can be many eV wide, and another zero could have counted. Its energy hasn't been tested against measurement."], "values": {"unscreened_plasma_energy_of_free_electrons_eV": 4.2, "least_unscreened_plasma_energy_over_polarisations_eV": 2.47, "polarisation_of_plasmon_and_onset": "across c", "lowest_plasmon_eV": 12.38, "interband_onset_eV": null, "reflectance_percent": {"450 nm": 38, "550 nm": 53, "633 nm": 52, "650 nm": 52}, "permittivity_at_633_nm": {"ε1": -1.8, "ε2": 16}, "dip_in_reflectance": {"wavelength_nm": 460, "reflectance_percent": 37}, "interband_ε2": {"0.5 eV": 51, "0.75 eV": 40, "1 eV": 28, "1.25 eV": 20, "1.5 eV": 13, "2 eV": 16, "3 eV": 12, "5 eV": 8.1}, "plasmonic_quality_−ε1/ε2_at_633_nm": 0.11, "colour_CIELAB": {"L*": 76, "a*": -2, "b*": 13, "C*": 13}, "sunlight_absorbed_by_an_opaque_piece_percent": 43, "daylight_through_a_10_nm_film_percent": 33, "width_of_hyperbolic_range_eV": 0.0, "absorption_of_a_small_sphere_in_water_um2_per_um3": {"400 to 700 nm": 20, "700 to 1350 nm": 7.5}, "mean_interband_ε2_from_800_to_2500_nm": 28}, "structure": {"origin_choice": 2, "cell": {"a": 4.72, "c": 10.343}, "sites": [["La", "2c", 0.25, 0.25, 0.2455], ["Pd", "2a", 0.75, 0.25, 0], ["Pd", "2c", 0.25, 0.25, 0.6229], ["Sn", "2c", 0.25, 0.25, 0.8771], ["Sb", "2b", 0.75, 0.25, 0.5]], "relaxed_in": "r²SCAN", "starting_structure": "a calculated one from the Open Quantum Materials Database"}, "ground_state": {"method": "r²SCAN", "program": "dft", "energy_above_hull_meV_per_atom": 91, "magnetic_order": "none"}, "notes_on_the_results": {"notes": ["The free electrons' plasma energy is 4.20 eV (4.8 across c and 2.5 along c). The plasmon is given for light polarised across c, where the crystal conducts best. That polarisation's ε₁ first rises through zero at 2.65 eV, but with an ε₂ of 8.7 that is too damped to count as a plasmon. The lowest zero that is sharp, or has little loss, is the plasmon at 12.38 eV.", "Up to 8 eV, the mean ε₂ of the transitions between bands has a local peak of 11 at 3.1 eV. For light polarised across c, the ε₂ of the transitions between bands is already over 1 at 0.3 eV, the lowest energy that is looked at, so no onset is given. A clear window, in which it stays under 1 just above the plasmon, is looked for only where the plasmon lies under 5 eV.", "At 633 nm, depending on the polarisation, it reflects 54% across c and 50% along c, a contrast of 4 points.", "Between 0.5 and 5 eV, a small sphere of it in water absorbs with its most prominent peak at 2.56 eV, where its cross-section for each volume is 26 μm² per μm³ and ε is −1.4 + 8.9i for the polarisation that absorbs most. By 5 eV that cross-section has risen further, to 57. The sphere's plasmon needs ε₁ near −3.5 and a small ε₂.", "From 4.63 eV to 5.06 eV, ε₁ is negative for one polarisation and positive for another, and that is the widest of several such stretches. But to count as hyperbolic it has to be larger in size than ε₂ in both, and no such range is 0.05 eV wide. Within that stretch it comes nearest at 4.94 eV, where ε is −0.56 + 7.9i across c and 0.60 + 8.5i along c."]}, "run_times": {"this_property": ["r²SCAN single point with independent-particle optics (10 atoms, 294 k-points, 147-point k-mesh for the optics, 187 bands, k·p interpolation between the k-points): 2.4 min on 4 vCPUs (Intel Xeon)."]}}